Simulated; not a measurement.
{"formula": "TaNbC", "space_group": "P3m1", "property": "orbital make-up of the electronic states", "method": {"name": "r²SCAN, with Löwdin's projections of the states", "program": "our DFT code", "known_error": "In our tests on 61 crystals, our DFT code and VASP agreed within 0.05 eV on a centre and 1 point on a share nine times in ten, but another choice of orbitals often changes a share by 10 to 60% of itself, and typically moves a centre by 0.1 eV, or by 0.3 for an early metal's d and 0.7 for a metal's p."}, "notes": ["Our DFT code projects the states on free atoms' orbitals, made orthogonal by Löwdin's method, and our own script averages over energy, so counts and shares are approximate.", "A shell's centre is the mean energy of the middle 80% of its filled states, over all its element's atoms, and its marks are the means around their 10% and 90% points. Its count includes its share of the bonds, so a formally empty shell has one too.", "Energies are from the Fermi level, and states are counted down to −17 eV. A shell may have gaps between its marks, so its centre is a mean and needn't be a level. Weight in a distant band can pull a mark far out, and the centre too.", "Densities of states are of both spins, and are converged to about 5%, except beside narrow peaks and in dips. Those at the Fermi level are averaged over about 0.1 eV, so beside a steep edge they take in its tail.", "The rest of the states lies in shells that aren't named, such as most elements' outer s, or in no orbital, as between the atoms. Most metals' empty p shells aren't projected on, so their neighbours' counts and shares take in part of that weight.", "These states are calculated without spin–orbit coupling, which would split Ta 5d."], "values": {"filled_shells": {"Ta 5d": {"electrons_per_atom": 3.8, "centre_eV": -2.99, "lower_mark_eV": -7.6, "upper_mark_eV": -0.8}, "Nb 4d": {"electrons_per_atom": 4.0, "centre_eV": -2.82, "lower_mark_eV": -7.2, "upper_mark_eV": -0.7}, "C 2p": {"electrons_per_atom": 3.2, "centre_eV": -4.68, "lower_mark_eV": -6.2, "upper_mark_eV": -2.6}}, "states_at_the_fermi_level_per_eV_per_atom": 0.23, "mean_states_per_eV_per_atom_in_ranges_from_the_fermi_level": {"−1.5 to 0 eV": 0.54, "−0.3 to 0 eV": 0.17, "0 to 0.3 eV": 0.31, "0 to 1.5 eV": 0.39}, "shares_at_the_fermi_level_percent": {"Nb 4d": 50, "Ta 5d": 43, "C 2p": 4, "the rest": 3}, "states_at_the_fermi_level_per_eV_per_atom_of_its_element": {"Ta 5d": 0.29, "Nb 4d": 0.34, "C 2p": 0.029}}, "structure": {"cell": {"a": 3.121, "c": 4.964}, "sites": [["Ta", "1a", 0, 0, 0], ["Nb", "1b", "1/3", "2/3", 0.4962], ["C", "1c", "2/3", "1/3", 0.7512]], "relaxed_in": "r²SCAN", "starting_structure": "a calculated one from the Alexandria database"}, "ground_state": {"method": "r²SCAN", "program": "our DFT code", "energy_above_hull_meV_per_atom": 3, "magnetic_order": "none"}, "notes_on_the_results": {"notes": ["Within 1.5 eV of the Fermi level the density of states, per eV and atom and averaged over about 0.1 eV, is highest (0.87) at −0.75 eV. It stays above half of that from −2.73 to −0.43 eV, which reaches beyond those 1.5 eV. Within 1.5 eV of the Fermi level it is lowest (0.17) at −0.20 eV."]}, "run_times": {"this_property": ["Our DFT code, r²SCAN single point with density of states (3 atoms, 1,183 k-points, 7,488-point k-mesh for the density of states): 24 s on 4 vCPUs (AMD EPYC)."]}}